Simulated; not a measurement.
{"formula": "Y3HfAs4", "space_group": "Cmmm", "property": "surface energy and work function", "of": {"face": "(1 1 0)", "termination": "half a plane of Y, with 2 As at 1.71 Å beneath it as cut"}, "method": {"name": "r²SCAN on a slab", "program": "dft", "known_error": "In our r²SCAN tests, work functions were 0.2 eV too low on average and up to 0.7 (37 faces of 16 crystals), and five elements' mean surface energies within 21% of measurement; compounds' are untested."}, "notes": ["The surface stress is rough: in our test on one face of a metal, it went from 0.8 to 1.9 N/m with the mesh and the thickness.", "The cut leaves half of one plane on each side, and a face that ends in a whole plane can have very different values.", "The cut breaks 21.3 Y–As (2.85 to 2.93 Å) bonds per nm², for the two new faces together.", "The slab is bare and stoichiometric. A learned potential (PET-OMat) chose its cut and starting positions, from which r²SCAN relaxed it. A reconstruction may have been missed, and no other thickness was tried.", "The values leave out spin–orbit coupling."], "structure": {"cell": {"a": 8.079, "b": 11.387, "c": 4.027}, "sites": [["Y", "2a", 0, 0, 0], ["Y", "4f", 0.25, 0.25, 0.5], ["Hf", "2b", 0.5, 0, 0], ["As", "4h", 0.2631, 0, 0.5], ["As", "4i", 0, 0.257, 0]], "relaxed_in": "r²SCAN", "starting_structure": "a calculated one from the Alexandria database", "slab": {"atoms": 32, "thickness_A": 13.2, "surface_cell": {"a": 6.98, "b": 8.05, "gamma": 90.0}}}, "values": {"surface_energy_J_per_m2": 1.75, "work_function_eV": 2.58, "tensile_surface_stress_averaged_over_directions_N_per_m": -0.1, "outer_atoms_move_out_from_slab_middle_A": {"Y": {"least": -0.44, "greatest": -0.3}}}, "ground_state": {"method": "r²SCAN", "program": "dft", "energy_above_hull_meV_per_atom": 12, "magnetic_order": "none"}, "run_times": {"this_property": ["The learned potential PET-OMat, first guess at the structure, which DFT may not use (8 atoms): 9 s on 4 vCPUs (AMD EPYC).", "The learned potential PET-OMat, screening and relaxations of candidate slabs, 3 runs (at most 112 atoms): from 41 s (1 face) to 1.7 min (13 faces) on 16 vCPUs (AMD EPYC), summing to 3.2 min.", "r²SCAN relaxation in a fixed cell, 3 runs (cell with vacuum): from 29 s (32 atoms, 25 k-points, 5 steps) to 3.0 min (32 atoms, 30 k-points, 5 steps) on 16 vCPUs, summing to 4.8 min.", "r²SCAN single point, 6 runs: from 29 s (8 atoms, 1,176 k-points) to 76 s (32 atoms, 56 k-points, cell with vacuum) on 16 vCPUs, summing to 4.2 min.", "Together these used 3.3 vCPU-hours.", "These runs were for 3 cuts of its faces together."]}}